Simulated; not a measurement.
{"formula": "Na2UMoO6", "space_group": "P2_1/c", "property": "Bader charges", "method": {"name": "r²SCAN+U (U = 1 eV on uranium and 2.7 eV on Mo), with Bader's analysis of the density", "program": "our DFT code", "known_error": "In our tests on over 100 crystals, our DFT code's and VASP's mean charges of an element differed by 0.01 e in the median, and by about 0.3 e at most, in perchlorates, where our DFT code's match a calculation with all the electrons."}, "notes": ["A Bader charge is not an oxidation state: in a salt it's usually smaller, and in an alloy it also counts how the atoms share the space.", "Our own script averages the atoms' charges, and gives any maximum of the density on a bond between two like atoms of a non-metal or metalloid to those atoms.", "The values leave out spin–orbit coupling.", "The remaining notes are on the crystal's structure and ground state.", "The gap in r²SCAN+U may be too narrow, but a U on Mo or W can also open a gap in a crystal that is really a metal.", "r²SCAN+U can choose the wrong magnetic order, or give one to a crystal that really has none."], "values": {"mean_charges_e": {"Na": 0.89, "U": 2.99, "Mo": 2.43, "O": -1.2}, "mean_basin_volumes_Å3": {"Na": 8.2, "U": 14.2, "Mo": 10.6, "O": 14.2}}, "structure": {"cell": {"a": 5.595, "b": 5.681, "c": 9.727, "beta": 124.94}, "sites": [["Na", "4e", 0.2425, 0.0348, 0.7499], ["U", "2a", 0, 0, 0], ["Mo", "2d", 0.5, 0, 0.5], ["O", "4e", 0.154, 0.2095, 0.4542], ["O", "4e", 0.2577, 0.7132, 0.4538], ["O", "4e", 0.3439, 0.0258, 0.2574]], "relaxed_in": "r²SCAN+U (U = 1 eV on uranium and 2.7 eV on Mo)", "starting_structure": "a calculated one from the Alexandria database"}, "ground_state": {"method": "r²SCAN+U", "program": "our DFT code", "energy_above_hull_meV_per_atom": 81, "magnetic_order": "ferromagnetic"}, "notes_on_the_results": {"notes": ["The remaining notes are on the crystal's structure and ground state.", "The gap depends on the magnetic order: on the k-points of the final runs in r²SCAN+U, an order with opposed spins at +3.1 meV per Mo has a gap about 0.5 eV wider than the given order's."]}, "run_times": {"this_property": ["Our DFT code, r²SCAN+U single point with Bader charges (20 atoms, 192 k-points, spin-polarised): 52 s on 16 vCPUs (Intel Xeon)."]}}